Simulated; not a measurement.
{"formula": "SrLa2Sn2", "space_group": "P4/mbm", "property": "plasma frequency and Fermi velocity", "method": {"name": "r²SCAN", "program": "The DFT code and BoltzTraP2 26.3.1", "known_error": "In our tests on 28 metals, its plasma frequencies missed the measured ones by 13% in the median and were mostly too high, most of all in the magnets Fe and FeSn, at 1.7 and 2.6 times the measured."}, "notes": ["BoltzTraP2 interpolated the bands from 417 irreducible k-points. The sums over the Fermi surface are at 300 K, without spin–orbit coupling. The plasma frequency is Drude's, unscreened. All electrons are taken to have one mean free path λ, which isn't calculated. Correlations that make electrons heavier are left out."], "values": {"plasma_frequency_eV": 1.37, "rms_fermi_velocity_1e5_m_per_s": 2.75, "resistivity_times_mean_free_path_1e-16_ohm_m2": 78.4, "lowest_plasma_frequency_eV": 0.98, "highest_plasma_frequency_eV": 1.94, "resistivity_times_mean_free_path_along_best_axis_1e-16_ohm_m2": 41.7, "resistivity_times_mean_free_path_along_worst_axis_1e-16_ohm_m2": 140}, "structure": {"cell": {"a": 9.061, "c": 4.215}, "sites": [["Sr", "2a", 0, 0, 0], ["La", "4h", 0.1327, 0.6327, 0.5], ["Sn", "4g", 0.333, 0.833, 0]], "relaxed_in": "r²SCAN", "starting_structure": "a calculated one from the Alexandria database"}, "ground_state": {"method": "r²SCAN", "program": "dft", "energy_above_hull_meV_per_atom": 105, "magnetic_order": "none"}, "notes_on_the_results": {"notes": ["The plasma frequency is 0.98 eV in the ab plane and 1.94 along c, with a root mean square of 1.37. On their own k-mesh, these sums have 0.33 states per eV and atom at the Fermi level.", "The resistivity times λ is 140 × 10⁻¹⁶ Ω m² in the ab plane and 41.7 along c, with a harmonic mean of 78.4."]}, "run_times": {"this_property": ["r²SCAN single point with band energies (10 atoms, 126 k-points, bands at 36 k-points): 37 s on 4 vCPUs (Intel Xeon).", "r²SCAN single point with band energies, 6 runs (10 atoms, 126 k-points): from 9 s (bands at 168 k-points) to 35 s (bands at 417 k-points) on 16 vCPUs, summing to 2.1 min.", "BoltzTraP2, band interpolation and Boltzmann transport, 4 runs (10 atoms): from 3 s (9 bands, 36 irreducible k-points) to 5 s (10 bands, 168 irreducible k-points) on 4 vCPUs (AMD EPYC), summing to 15 s.", "Together these used 37 vCPU-minutes."]}}